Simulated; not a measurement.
{"formula": "Ca5Al2P6", "space_group": "Pbam", "property": "point defect", "of": {"defect": "interstitial H"}, "method": {"name": "HSE06 supercell at one k-point, with the atoms held where r²SCAN left them after a search in PBEsol, and corrected for its size", "program": "VASP 6.6.1, with our DFT code for the band gap and the permittivities, and pydefect 0.10.1 for the correction", "known_error": "Hydrogen's levels were 0.09 eV from measured ones on average in eight semiconductors."}, "notes": ["Charges from +1 to −1 were calculated, in a supercell of 78 atoms whose images lie 11.1 Å apart. There, at one mean-value k-point, away from Γ, VASP relaxed twelve defect structures with PBEsol, and then, with r²SCAN, the best at each charge that the defect held. A relaxation stops, often at its first step in the second functional, once it is predicted to gain under 4 meV more in the first or 8 meV in the second, and that gain is counted. One that runs out of steps may have up to 50 meV left. The size correction (after Kumagai and Oba) uses a static permittivity of 14.8 to 16.6 by axis.", "Only its likeliest places were calculated, so a lower one may have been missed. Only the nearest neighbours are listed, so longer bonds may be left out."], "caution": "Some of these results are doubtful; see the notes after them.", "structure": {"cell": {"a": 11.111, "b": 12.765, "c": 4.026}, "sites": [["Ca", "2a", 0, 0, 0], ["Ca", "4g", 0.0891, 0.2536, 0], ["Ca", "4g", 0.1782, 0.5101, 0], ["Al", "4h", 0.1707, 0.7115, 0.5], ["P", "4g", 0.1592, 0.8134, 0], ["P", "4h", 0.0139, 0.4121, 0.5], ["P", "4h", 0.1594, 0.1008, 0.5]], "relaxed_in": "r²SCAN", "starting_structure": "a calculated one from the Alexandria database"}, "values": {"host_band_gap_eV": 1.19, "stable_charges": null, "transition_levels": [{"charges": "+1/-1", "above_valence_band_eV": null, "below_conduction_band_eV": null}]}, "ground_state": {"method": "r²SCAN", "program": "our DFT code", "energy_above_hull_meV_per_atom": 12, "magnetic_order": "none"}, "notes_on_the_results": {"notes": ["VASP then ran HSE06 on two of the defect's structures and on the perfect cell, with the atoms held. Those are the states that were stable in r²SCAN or might become so, and the hybrid hasn't tested any other charge. The valence-band top is the perfect cell's highest level, moved by r²SCAN's step from its k-point to the true top, and the gap of 1.2 eV is HSE06's by our DFT code.", "As the Fermi level rises through the gap, the defect's charge seems to go from +1 to −1. (+1/−1) isn't settled: at a charge of 0, its electron might trap itself in so polar a crystal, and no distortion that would trap it was calculated. Whatever that state's energy, the charges +1 and −1 cross 0.64 eV above the valence-band top and 0.56 eV below the conduction-band bottom, so the donor level is at least that deep. The charge of −1 may not be stable at all, since the state at a charge of 0 may lie lower.", "Counting from the valence-band top, the study from r²SCAN's energies, in the same gap, has (+1/−1) unsettled at 0.59 eV.", "At a charge of +1, it has 1 P at 1.44 Å. At a charge of −1, it has 1 Al at 1.74 Å and 1 P at 1.98 Å.", "The remaining notes are on the crystal's structure and ground state.", "At its size, the gap in r²SCAN is typically 20 to 40% too narrow, by our tests, and can be under half the real one."]}, "run_times": {"this_property": ["Our DFT code, r²SCAN single point (26 atoms, 20 k-points): 8 s on 4 vCPUs (AMD EPYC).", "Our DFT code, HSE06 single point with band energies (26 atoms, 32 k-points, bands at 2 k-points): 3.2 min on 32 vCPUs (AMD EPYC).", "Our DFT code, r²SCAN single point with band energies (26 atoms, 63 k-points, bands at 4 k-points): 7 s on 16 vCPUs (AMD EPYC).", "Our DFT code, r²SCAN DFPT Γ-point phonons, permittivity and Born charges with their ground state (26 atoms, 48 k-points, 144-point k-mesh for the density and further k-points of its own for the field's response): 5.3 min on 16 vCPUs (AMD EPYC).", "pydefect, finite-size charge corrections, 24 runs: 2 to 4 s each on 4 vCPUs, summing to 61 s.", "Its runs, timed or not, include those on the perfect crystal, and the semilocal search for the defect's structures."]}}